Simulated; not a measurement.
{"formula": "PrTi2Al20", "space_group": "Fd-3m", "property": "surface energy and work function", "of": {"face": "(1 0 0)", "terminations": ["4 Al, with Al at 0.67 Å beneath it as cut", "2 Al, with PrAl4 at 0.71 Å beneath it as cut"]}, "method": {"name": "r²SCAN on a slab", "program": "our DFT code", "known_error": "In our r²SCAN tests, work functions were 0.2 eV too low on average and up to 0.7 (37 faces of 16 crystals), and five elements' mean surface energies within 21% of measurement; compounds' are untested."}, "notes": ["The surface stress is rough: in our test on one face of a metal, it went from 0.8 to 1.9 N/m with the mesh and the thickness.", "The slab's two sides differ, so its energy and stress are their means, and any pair of numbers is in the order of the terminations.", "The slab is bare and stoichiometric. A learned potential (PET-OMat) chose its cut and starting positions, from which r²SCAN relaxed it, with its middle held. A reconstruction may have been missed, and no other thickness was tried.", "The remaining notes are on the crystal's structure and ground state.", "Pr is calculated as trivalent, with its 4f electrons held in the core, so their moment and levels are left out. Its PAW file is pslibrary's, regenerated with an added f projector that was set by agreement with VASP."], "structure": {"origin_choice": 2, "cell": {"a": 14.631}, "sites": [["Pr", "8a", 0.125, 0.125, 0.125], ["Ti", "16d", 0.5, 0.5, 0.5], ["Al", "16c", 0, 0, 0], ["Al", "48f", 0.4869, 0.125, 0.125], ["Al", "96g", 0.059, 0.059, 0.3261]], "relaxed_in": "r²SCAN", "starting_structure": "a measured one from the Crystallography Open Database", "slab": {"atoms": 92, "thickness_A": 14.6, "surface_cell": {"a": 10.35, "b": 10.35, "gamma": 90.0}}}, "values": {"mean_surface_energy_J_per_m2": 1.26, "work_function_eV": [4.35, 4.1], "mean_tensile_surface_stress_averaged_over_directions_N_per_m": 2.2, "outer_atoms_move_out_from_slab_middle_A": [{"Al": -0.08}, {"Al": -0.02}]}, "ground_state": {"method": "r²SCAN", "program": "our DFT code", "energy_above_hull_meV_per_atom": 1, "magnetic_order_without_4f_moments": "none"}, "notes_on_the_results": {"notes": ["The cut breaks 35.5 Al–Al (2.72 to 3.13 Å), 9.3 Pr–Al (3.17 to 3.24 Å) and 5.6 Ti–Al (2.59 to 2.82 Å) bonds per nm², for the two new faces together.", "Another cut of this face gives 1.29 J/m², as the mean of its two sides."]}, "run_times": {"this_property": ["The learned potential PET-OMat, first guess at the structure, which DFT may not use (46 atoms): 14 s on 4 vCPUs (AMD EPYC).", "The learned potential PET-OMat, screening and relaxations of candidate slabs, 4 runs: from 67 s (at most 112 atoms, 1 face) to 4.1 min (at most 200 atoms, 4 faces) on 16 vCPUs (AMD EPYC), summing to 8.8 min.", "Our DFT code, r²SCAN relaxation in a fixed cell, 6 runs (92 atoms, cell with vacuum): from 39 s (16 k-points, 5 steps) to 4.2 min (12 k-points, 6 steps) on 16 vCPUs, summing to 15 min.", "Our DFT code, r²SCAN single point, 9 runs: from 38 s (46 atoms, 324 k-points) to 3.0 min (92 atoms, 36 k-points, cell with vacuum) on 16 vCPUs, summing to 17 min.", "Together these used 11 vCPU-hours.", "These runs were for 6 cuts of its faces together."]}}